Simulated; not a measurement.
{"material": "amorphous SiO₂/largely crystalline HfO₂ with an oxide layer of 75% Pr and 25% Sc", "family": "dipole layers between amorphous silica and largely crystalline hafnia", "design": {"dopant": "Pr", "codopant": "Sc", "share": 25}, "added_cations_1e14_per_cm2": {"Pr": 5.44, "Sc": 1.81}, "method": "Learned potentials made this structure. NEP89 quenched the two films, and PET-MAD relaxed them, and then, with every mass set to 25 u, melted the middle of the stack at 5000 K, held it at 3200 K for 4.5 ps, cooled it to 1400 K in 9 ps and then to 100 K, and relaxed it. r²SCAN in our DFT code at 500 eV (PAW, Γ point, dipole correction) then relaxed it for up to 12 steps, towards 0.12 eV/Å. Atoms tagged 0 stayed where the potentials put them, and those tagged 2 moved as one body. The undoped stacks' and crystalline oxides' values were calculated beforehand in our DFT code, with the same PAW files. A threshold shift is the vacuum step of a blank, which is the same stack with a layer of HfO₂, less this stack's. The learned potential is poor for open 4f shells, so it melted La in place of Pr, and only the DFT relaxation tells the two apart. There Pr is trivalent, with its 4f electrons held in the core, so their levels are left out of the gap.", "check_against_measurements": "This method missed its check: for six elements, differences between mean shifts were 0.32 V off, where 0.25 was allowed and predicting no change gives 0.44. That supports a large change's direction, and not its size. The other quantities are unchecked. No measured shift was compared for Pr. Measured with Sc alone, in other stacks: −0.05 V for a whole film of its oxide, with fixed charge taken out (Adachi et al., ECS Transactions 11(4), 157, 2007).", "limits": "There is no silicon channel, gate metal or fixed charge, and the layer was put at the interface by hand. The potentials have no explicit long-range electrostatics. PET-MAD's energies favour large dipoles more than r²SCAN's do, so it probably exaggerates differences between layers. The slab's free faces can set its gap. The melt's height is fixed by an assumed volume for each oxide, which the added thickness mostly repeats.", "note": "This is one small glass. Its step scatters from glass to glass by 0.6 to 1.2 V, depending on the layer, so only the mean of many is a prediction. A state's shares are as our DFT code divides it among the atoms, and another division would give other shares.", "caution": "Some of these results are doubtful; see the notes after them.", "zero_of_the_shifts": "The blank only adds HfO₂ to HfO₂, which should shift nothing, yet its vacuum step lies 0.26 ± 0.05 V from that of the stack with no layer, for an unknown cause. So the zero of these shifts is unsure by about that much, and those from the blank were mostly more negative than the measured ones.", "threshold_shift_of_all_cells_V": {"mean": -0.651, "standard_error": 0.072, "cells": 128, "mean_from_the_stack_with_no_layer": -0.387}, "r2SCAN": {"vacuum_step_hafnia_less_silica_eV": 0.074, "slab_gap_eV": 3.983, "highest_filled_state_shares": {"Si": 0.0, "O": 0.95, "Hf": 0.05, "Pr": 0.0, "Sc": 0.0}, "lowest_empty_state_shares": {"Si": 0.13, "O": 0.6, "Hf": 0.13, "Pr": 0.11, "Sc": 0.03}, "threshold_shift_V": -1.601, "largest_force_left_eV_per_angstrom": 0.056, "dopants": {"Pr": {"effective_coordination_number": 4.88, "oxygen_bond_angstrom": 2.405, "share_of_its_oxygens_on_Si": 0.52, "share_of_its_oxygens_on_Hf": 0.48}, "Sc": {"effective_coordination_number": 4.47, "oxygen_bond_angstrom": 2.055, "share_of_its_oxygens_on_Si": 0.11, "share_of_its_oxygens_on_Hf": 0.78}}, "Si_O_Si_bridges": 40, "oxygens_on_one_Si": 16, "O_O_bonds": 0}, "structure_from_the_learned_potentials": {"cell_angstrom": [10.5, 10.5, 29.0], "elements": "Si Si O O Si O Si O Si Si O O O O O O Si O O Si O O Si O O O O O Si O O O O Si O O Si Si O O Si O Si Si O O Si Si O O O O O O Si O O O O O O O Si O O Si O Si Si O O Si O O O Hf Hf O Hf Hf O Hf Hf O O O O O O Hf O O O O O O O O O Hf Hf O O O Hf Hf O O O Hf O O O O Hf O Hf O O Hf Hf O Hf Hf Hf Hf O O O O O Hf O Hf O O O O O Hf O O O Hf O O O Pr O Pr O O O O Sc O Pr O O Pr Sc Pr O Pr", "tags": "10101111000111100010000110110000000110011110001110101001110001100001000111221222111212212211122122212112111212222121112212112121112222112121112211111111111111111111", "positions_angstrom": [[1.288, 2.784, 17.058], [3.743, 7.962, 6.111], [9.177, 7.373, 15.313], [6.683, 7.696, 8.006], [8.732, 5.515, 11.483], [1.062, 7.575, 9.55], [4.806, 7.9, 13.821], [2.717, 5.629, 9.257], [7.82, 4.75, 7.164], [2.595, 2.684, 7.441], [5.491, 1.182, 6.278], [1.116, 3.976, 18.192], [2.029, 4.651, 13.707], [1.596, 0.063, 9.986], [6.099, 9.716, 10.205], [7.615, 5.301, 8.683], [2.109, 6.927, 8.421], [10.08, 1.79, 8.277], [5.909, 7.018, 10.311], [6.416, 6.373, 8.891], [4.412, 10.348, 8.24], [3.906, 3.559, 7.76], [4.159, 0.345, 6.703], [8.557, 8.672, 13.032], [3.673, 8.764, 10.526], [9.396, 4.462, 7.001], [6.001, 2.506, 11.852], [4.184, 0.867, 10.536], [6.806, 7.455, 6.394], [1.114, 6.364, 7.289], [6.284, 1.548, 8.774], [2.072, 2.208, 8.877], [2.573, 7.153, 5.259], [4.028, 4.717, 8.881], [5.128, 5.672, 8.228], [10.049, 4.656, 11.783], [9.919, 7.966, 9.615], [6.64, 1.864, 7.209], [7.368, 5.939, 6.139], [2.842, 2.893, 16.509], [9.197, 9.848, 12.092], [7.421, 4.619, 11.1], [9.253, 7.374, 13.728], [9.496, 8.738, 6.466], [3.752, 9.564, 5.811], [1.523, 3.654, 6.767], [2.946, 10.282, 10.896], [0.771, 1.472, 9.485], [4.712, 4.223, 10.277], [0.493, 5.216, 5.071], [5.46, 4.931, 12.718], [6.892, 3.44, 6.932], [8.108, 0.56, 12.162], [9.544, 8.254, 8.028], [1.056, 6.641, 5.697], [9.148, 6.709, 10.39], [9.558, 9.234, 10.569], [0.161, 2.141, 10.771], [3.296, 7.754, 7.676], [2.926, 1.389, 6.55], [8.011, 1.134, 6.811], [0.024, 10.464, 12.769], [5.882, 4.041, 11.451], [10.473, 7.84, 5.514], [5.292, 7.533, 5.779], [9.605, 1.288, 6.783], [10.063, 10.273, 6.401], [5.31, 0.438, 9.44], [0.107, 3.94, 6.063], [7.954, 8.522, 5.924], [10.096, 2.412, 5.675], [5.267, 8.43, 10.812], [0.546, 2.476, 20.319], [9.92, 8.123, 17.977], [1.862, 4.113, 22.112], [8.582, 0.612, 23.494], [6.767, 4.587, 18.802], [4.58, 7.618, 21.918], [3.335, 0.614, 23.503], [5.996, 2.364, 22.393], [5.221, 4.118, 15.384], [2.903, 8.236, 18.021], [10.135, 4.234, 19.664], [9.832, 4.116, 21.907], [8.785, 10.392, 19.121], [9.831, 0.615, 21.911], [4.631, 2.367, 23.87], [5.684, 9.402, 20.238], [4.581, 0.618, 21.915], [0.748, 5.864, 22.393], [0.976, 1.344, 17.776], [0.126, 3.096, 15.932], [7.94, 3.201, 14.246], [9.83, 7.615, 21.908], [1.861, 7.616, 22.113], [6.069, 2.048, 20.172], [9.879, 2.367, 23.868], [7.439, 9.365, 23.917], [7.438, 5.86, 23.922], [7.568, 1.469, 18.758], [5.996, 9.364, 22.395], [8.805, 5.358, 18.467], [6.924, 3.094, 17.332], [2.188, 2.364, 23.929], [5.652, 7.539, 19.351], [8.257, 6.98, 17.159], [7.679, 7.75, 19.27], [2.189, 9.365, 23.928], [0.716, 9.469, 20.238], [3.333, 7.614, 23.505], [7.11, 0.614, 22.102], [4.581, 4.122, 21.918], [1.861, 0.614, 22.115], [4.805, 3.946, 18.319], [0.748, 2.364, 22.397], [5.61, 0.845, 17.947], [6.658, 5.056, 14.349], [7.554, 8.977, 16.664], [9.88, 9.36, 23.868], [8.584, 7.611, 23.494], [8.612, 3.231, 16.078], [7.437, 2.362, 23.916], [4.636, 0.627, 19.793], [4.93, 2.626, 16.682], [0.747, 9.363, 22.396], [9.376, 8.608, 19.801], [7.111, 4.114, 22.103], [0.379, 10.03, 15.699], [4.817, 8.572, 17.669], [3.587, 6.825, 19.158], [7.107, 7.612, 22.11], [3.333, 4.114, 23.504], [9.88, 5.862, 23.865], [8.584, 4.112, 23.492], [6.369, 6.272, 17.746], [5.541, 1.197, 15.342], [4.63, 5.865, 23.879], [8.54, 1.316, 16.888], [2.188, 5.865, 23.924], [1.451, 0.81, 19.618], [4.759, 9.256, 14.703], [5.918, 5.712, 20.271], [4.632, 9.367, 23.874], [5.994, 5.862, 22.401], [7.995, 5.195, 15.931], [8.315, 6.137, 13.017], [0.799, 5.688, 20.302], [5.756, 0.672, 13.015], [2.994, 10.068, 18.936], [3.178, 5.479, 15.338], [2.402, 7.55, 16.277], [8.348, 3.129, 19.48], [5.508, 8.474, 12.419], [5.693, 6.807, 14.635], [9.42, 9.965, 16.893], [0.293, 7.307, 13.19], [3.154, 4.487, 19.85], [3.121, 1.967, 19.862], [3.349, 7.244, 13.505], [1.634, 9.186, 14.195], [5.8, 9.849, 16.399], [1.698, 5.812, 12.003], [2.908, 10.373, 12.488], [9.782, 2.289, 12.733]]}, "structure_after_r2SCAN": {"cell_angstrom": [10.5, 10.5, 29.0], "elements": "Si Si O O Si O Si O Si Si O O O O O O Si O O Si O O Si O O O O O Si O O O O Si O O Si Si O O Si O Si Si O O Si Si O O O O O O Si O O O O O O O Si O O Si O Si Si O O Si O O O Hf Hf O Hf Hf O Hf Hf O O O O O O Hf O O O O O O O O O Hf Hf O O O Hf Hf O O O Hf O O O O Hf O Hf O O Hf Hf O Hf Hf Hf Hf O O O O O Hf O Hf O O O O O Hf O O O Hf O O O Pr O Pr O O O O Sc O Pr O O Pr Sc Pr O Pr", "tags": "10101111000111100010000110110000000110011110001110101001110001100001000111221222111212212211122122212112111212222121112212112121112222112121112211111111111111111111", "positions_angstrom": [[1.087, 2.924, 16.757], [3.743, 7.962, 6.111], [9.06, 7.467, 15.178], [6.683, 7.696, 8.006], [8.706, 5.52, 11.43], [1.064, 7.586, 9.54], [4.658, 7.944, 13.72], [2.714, 5.632, 9.254], [7.82, 4.75, 7.164], [2.595, 2.684, 7.441], [5.491, 1.182, 6.278], [0.854, 4.168, 17.821], [1.941, 4.641, 13.642], [1.592, 0.042, 9.912], [6.108, 9.713, 10.172], [7.615, 5.301, 8.683], [2.109, 6.927, 8.421], [10.08, 1.79, 8.277], [5.908, 7.023, 10.301], [6.416, 6.373, 8.891], [4.412, 10.348, 8.24], [3.906, 3.559, 7.76], [4.159, 0.345, 6.703], [8.46, 8.72, 12.889], [3.669, 8.759, 10.444], [9.396, 4.462, 7.001], [5.944, 2.542, 11.827], [4.179, 0.858, 10.521], [6.806, 7.455, 6.394], [1.114, 6.364, 7.289], [6.284, 1.548, 8.774], [2.072, 2.208, 8.877], [2.573, 7.153, 5.259], [4.028, 4.717, 8.881], [5.128, 5.672, 8.228], [10.016, 4.66, 11.742], [9.918, 7.989, 9.611], [6.64, 1.864, 7.209], [7.368, 5.939, 6.139], [2.652, 3.017, 16.248], [9.153, 9.919, 12.027], [7.417, 4.605, 11.031], [9.168, 7.441, 13.602], [9.496, 8.738, 6.466], [3.752, 9.564, 5.811], [1.523, 3.654, 6.767], [2.93, 10.264, 10.833], [0.767, 1.475, 9.487], [4.703, 4.186, 10.236], [0.493, 5.216, 5.071], [5.436, 5.062, 12.56], [6.892, 3.44, 6.932], [8.089, 0.648, 12.109], [9.544, 8.254, 8.028], [1.056, 6.641, 5.697], [9.143, 6.726, 10.354], [9.553, 9.283, 10.518], [0.193, 2.144, 10.777], [3.296, 7.754, 7.676], [2.926, 1.389, 6.55], [8.011, 1.134, 6.811], [-0.027, 10.489, 12.757], [5.874, 4.056, 11.4], [10.473, 7.84, 5.514], [5.292, 7.533, 5.779], [9.605, 1.288, 6.783], [10.063, 10.273, 6.401], [5.313, 0.441, 9.434], [0.107, 3.94, 6.063], [7.954, 8.522, 5.924], [10.096, 2.412, 5.675], [5.255, 8.437, 10.767], [0.401, 2.709, 20.037], [9.726, 8.234, 17.776], [1.652, 4.325, 21.825], [8.371, 0.824, 23.207], [6.513, 4.718, 18.569], [4.37, 7.83, 21.632], [3.125, 0.826, 23.217], [5.786, 2.575, 22.106], [5.071, 4.196, 15.157], [2.623, 8.374, 17.822], [9.928, 4.431, 19.39], [9.622, 4.328, 21.621], [8.599, 10.531, 18.868], [9.621, 0.827, 21.625], [4.421, 2.579, 23.583], [5.479, 9.602, 19.97], [4.37, 0.83, 21.629], [0.538, 6.076, 22.107], [0.761, 1.534, 17.539], [-0.053, 3.117, 15.573], [7.84, 3.316, 14.073], [9.619, 7.827, 21.622], [1.651, 7.828, 21.827], [5.857, 2.28, 19.878], [9.669, 2.578, 23.581], [7.229, 9.577, 23.631], [7.228, 6.072, 23.636], [7.376, 1.594, 18.513], [5.785, 9.576, 22.109], [8.547, 5.576, 18.355], [6.712, 3.199, 17.11], [1.978, 2.576, 23.642], [5.416, 7.715, 19.104], [8.046, 7.12, 16.978], [7.43, 7.974, 18.997], [1.979, 9.577, 23.641], [0.496, 9.647, 19.961], [3.123, 7.826, 23.219], [6.9, 0.826, 21.815], [4.371, 4.333, 21.631], [1.65, 0.826, 21.829], [4.556, 4.133, 18.01], [0.538, 2.576, 22.11], [5.409, 0.978, 17.7], [6.544, 5.16, 14.225], [7.353, 9.098, 16.405], [9.67, 9.572, 23.581], [8.374, 7.822, 23.208], [8.451, 3.324, 15.904], [7.227, 2.574, 23.63], [4.419, 0.813, 19.526], [4.748, 2.724, 16.456], [0.537, 9.575, 22.11], [9.162, 8.744, 19.572], [6.901, 4.326, 21.816], [0.345, 10.082, 15.667], [4.55, 8.718, 17.462], [3.333, 6.95, 18.905], [6.897, 7.824, 21.823], [3.123, 4.326, 23.218], [9.669, 6.073, 23.578], [8.374, 4.323, 23.206], [6.14, 6.414, 17.518], [5.352, 1.274, 15.119], [4.42, 6.077, 23.593], [8.336, 1.408, 16.637], [1.977, 6.077, 23.638], [1.245, 0.994, 19.362], [4.493, 9.308, 14.569], [5.696, 5.888, 20.009], [4.422, 9.578, 23.587], [5.783, 6.074, 22.114], [7.856, 5.287, 15.811], [8.259, 6.182, 12.918], [0.631, 5.869, 20.008], [5.65, 0.658, 12.911], [2.786, 10.244, 18.703], [3.075, 5.541, 15.269], [2.236, 7.633, 16.071], [8.211, 3.242, 19.157], [5.456, 8.514, 12.374], [5.55, 6.886, 14.561], [9.258, 10.065, 16.676], [0.216, 7.381, 13.077], [2.903, 4.631, 19.602], [2.92, 2.162, 19.56], [3.236, 7.25, 13.342], [1.589, 9.19, 14.102], [5.59, 9.944, 16.221], [1.611, 5.85, 11.95], [2.873, 10.349, 12.417], [9.769, 2.335, 12.77]]}, "notes_on_the_results": {"known_limit": "Where our DFT code holds a lanthanide's 4f shell in the core, it uses pslibrary's PAW files with an added f projector. That projector was set by agreement with VASP, so a repeat in VASP isn't wholly independent. "}, "run_times": ["melt and quench of 2 cells with the learned potential PET-MAD, 64 runs (164 atoms): 2,229 to 6,141 s each on 4 vCPUs (AMD EPYC, Intel Xeon).", "r²SCAN relaxation in our DFT code, 128 runs (164 atoms): 141 to 1,591 s each on 16 vCPUs (AMD EPYC, Intel Xeon).", "HSE06 single point in our DFT code, 4 runs (164 atoms): 401 to 1,098 s each on 16 vCPUs (AMD EPYC, Intel Xeon)."]}